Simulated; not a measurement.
{"formula": "Li3P", "space_group": "P6_3/mmc", "property": "band gap under pressure", "method": {"name": "r²SCAN, from cells of slightly less and more volume with the shape and atoms relaxed, at 0 K", "program": "dft", "known_error": "In our tests of r²SCAN on nine mostly stiff crystals without moments, the gap's dE/d ln V was on average 1.0 eV from the measured one and its dE/dP 7 meV per GPa, though a soft crystal's error per GPa can be many times that."}, "caution": "Some of these results are doubtful; see the notes after them.", "structure": {"cell": {"a": 4.229, "c": 7.557}, "sites": [["Li", "2b", 0, 0, 0.25], ["Li", "4f", "1/3", "2/3", 0.5843], ["P", "2c", "1/3", "2/3", 0.25]], "relaxed_in": "r²SCAN", "starting_structure": "a measured one from the Crystallography Open Database"}, "values": {"gap_slope_with_pressure_meV_per_GPa": -36.9, "gap_slope_with_log_volume_eV": 1.52, "least_direct_gap_slope_with_log_volume_eV": 0.21, "hydrostatic_bulk_modulus_GPa": 41.2}, "measured": ["Measured: bulk modulus 30 GPa (hexagonal Na3As-type, powder, 300 K, XRD pressure-volume data)."], "ground_state": {"method": "r²SCAN", "program": "dft", "energy_above_hull_meV_per_atom": 0, "band_gap_eV": 1.1, "magnetic_order": "none"}, "notes_on_the_results": {"notes": ["With 2% less and more volume (steps of 0.02 in ln V), and the shape and atoms relaxed, the pressure changes by +0.85 and −0.79 GPa, which is a bulk modulus of 41.2 GPa. Each 1% of volume changes a by 0.32% and c by 0.36%.", "The r²SCAN gap changes by −31 meV when squeezed and by +30 meV when stretched, so dE/d ln V is 1.52 eV and dE/dP is −36.9 meV per GPa.", "The least direct gap changes by −5 meV when squeezed and by +4 meV when stretched, so its dE/d ln V is 0.21 eV and its dE/dP is −5.2 meV per GPa.", "A slope of under 1 eV in the volume is within the method's error, so even its sign is unsure.", "The remaining notes are on the crystal's structure and ground state.", "Learned potentials relaxed some other structures of this formula and put them higher, and DFT didn't calculate them, so one may still be lower.", "At its size, the gap in r²SCAN is typically 20 to 40% too narrow, by our tests, and can be under half the real one."]}, "run_times": {"this_property": ["r²SCAN relaxation in a fixed cell, 5 runs (8 atoms, 405 k-points): from 7 s (1 step) to 9 s (3 steps) on 4 vCPUs (AMD EPYC), summing to 40 s.", "r²SCAN single point with band energies, 3 runs (8 atoms, bands at 41 k-points): from 5 s (81 k-points) to 8 s (108 k-points) on 4 vCPUs (AMD EPYC), summing to 21 s.", "Together these used 4.1 vCPU-minutes."]}}